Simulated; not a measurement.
{"formula": "SrSnF4", "space_group": "P4/nmm", "property": "infrared spectrum", "method": {"name": "r²SCAN+rVV10, from the harmonic vibrations at Γ and the Born charges, with the response to a field in r²SCAN", "program": "dft", "known_error": "In our tests of r²SCAN on 200 measured infrared and Raman lines of 41 crystals, half of the frequencies were within 1.6% and nine in ten within 7%, soft ones worst, but no intensity was compared with a measurement."}, "notes": ["By symmetry, the optical modes are 4A1g + 2B1g + 6Eg, seen in Raman spectra alone; 4A2u + 5Eu, seen in infrared spectra alone; and B2u, seen in neither.", "The lines are at their harmonic, transverse frequencies. Stability away from Γ wasn't calculated. Intensities are areas, averaged over directions and for a mole of the formula as it's written. A relative one has the largest as 100, and is null where symmetry forbids the line. Brackets give the direction of the field that is absorbed. Only the main shares of the kinetic energy are given. A line with no motion named may still stretch bonds.", "The values leave out spin–orbit coupling.", "The remaining notes are on the crystal's structure and ground state.", "The gap of a halide in r²SCAN+rVV10 is typically 25 to 35% too narrow, by our tests."], "caution": "The crystal's structure or ground state is in some doubt; see the notes after the results.", "values": {"infrared_active_lines": 9, "strongest_line_cm-1": 143, "its_intensity_km_per_mol": 840, "total_intensity_km_per_mol": 2042, "highest_polar_longitudinal_frequency_cm-1": 480, "lines": [{"frequency_cm-1": 33, "symmetry": "Eg", "relative_intensity": null, "raman_active": true, "kinetic_energy": "F 50%, Sn 34%, Sr 16%"}, {"frequency_cm-1": 55, "symmetry": "Eu (⊥ c)", "relative_intensity": 8, "raman_active": false, "kinetic_energy": "Sr 57%, Sn 23%, F 20%"}, {"frequency_cm-1": 58, "symmetry": "Eg", "relative_intensity": null, "raman_active": true, "kinetic_energy": "F 55%, Sn 32%"}, {"frequency_cm-1": 74, "symmetry": "A1g", "relative_intensity": null, "raman_active": true, "kinetic_energy": "Sn 63%, F 25%"}, {"frequency_cm-1": 80, "symmetry": "Eu (⊥ c)", "relative_intensity": 20, "raman_active": false, "kinetic_energy": "F 98%"}, {"frequency_cm-1": 105, "symmetry": "Eg", "relative_intensity": null, "raman_active": true, "kinetic_energy": "Sr 50%, F 39%"}, {"frequency_cm-1": 115, "symmetry": "A2u (∥ c)", "relative_intensity": 6, "raman_active": false, "kinetic_energy": "Sr 58%, Sn 23%, F 19%"}, {"frequency_cm-1": 143, "symmetry": "Eu (⊥ c)", "relative_intensity": 100, "raman_active": false, "kinetic_energy": "F 65%, Sn 35%", "motion": "stretches Sn–F"}, {"frequency_cm-1": 157, "symmetry": "Eg", "relative_intensity": null, "raman_active": true, "kinetic_energy": "F 59%, Sn 23%, Sr 18%", "motion": "stretches Sn–F"}, {"frequency_cm-1": 173, "symmetry": "A1g", "relative_intensity": null, "raman_active": true, "kinetic_energy": "Sr 86%"}, {"frequency_cm-1": 231, "symmetry": "B1g", "relative_intensity": null, "raman_active": true, "kinetic_energy": "F 100%"}, {"frequency_cm-1": 236, "symmetry": "B2u", "relative_intensity": null, "raman_active": false, "kinetic_energy": "F 100%"}, {"frequency_cm-1": 255, "symmetry": "A2u (∥ c)", "relative_intensity": 41, "raman_active": false, "kinetic_energy": "F 74%, Sn 23%"}, {"frequency_cm-1": 265, "symmetry": "Eu (⊥ c)", "relative_intensity": 5, "raman_active": false, "kinetic_energy": "F 90%"}, {"frequency_cm-1": 269, "symmetry": "B1g", "relative_intensity": null, "raman_active": true, "kinetic_energy": "F 100%"}, {"frequency_cm-1": 308, "symmetry": "Eg", "relative_intensity": null, "raman_active": true, "kinetic_energy": "F 97%"}, {"frequency_cm-1": 322, "symmetry": "A1g", "relative_intensity": null, "raman_active": true, "kinetic_energy": "F 89%"}, {"frequency_cm-1": 340, "symmetry": "A2u (∥ c)", "relative_intensity": 5, "raman_active": false, "kinetic_energy": "F 90%"}, {"frequency_cm-1": 362, "symmetry": "Eu (⊥ c)", "relative_intensity": 46, "raman_active": false, "kinetic_energy": "F 99%", "motion": "stretches Sn–F"}, {"frequency_cm-1": 369, "symmetry": "Eg", "relative_intensity": null, "raman_active": true, "kinetic_energy": "F 100%", "motion": "stretches Sn–F"}, {"frequency_cm-1": 438, "symmetry": "A2u (∥ c)", "relative_intensity": 11, "raman_active": false, "kinetic_energy": "F 90%", "motion": "stretches Sn–F"}, {"frequency_cm-1": 476, "symmetry": "A1g", "relative_intensity": null, "raman_active": true, "kinetic_energy": "F 85%", "motion": "stretches Sn–F"}]}, "structure": {"origin_choice": 2, "cell": {"a": 4.232, "c": 10.268}, "sites": [["Sr", "2c", 0.25, 0.25, 0.1224], ["Sn", "2c", 0.25, 0.25, 0.628], ["F", "2a", 0.75, 0.25, 0], ["F", "2c", 0.25, 0.25, 0.8291], ["F", "4f", 0.75, 0.25, 0.303]], "relaxed_in": "r²SCAN+rVV10", "starting_structure": "a calculated one from the Materials Cloud three-dimensional crystals database, as copied in the data set Massive Atomic Diversity"}, "ground_state": {"method": "r²SCAN+rVV10", "program": "dft", "energy_above_hull_meV_per_atom": 15, "magnetic_order": "none"}, "notes_on_the_results": {"notes": ["The Born charges, as means over directions and each element's atoms, are 2.63 for Sr, 3.06 for Sn and −1.42 for F.", "The remaining notes are on the crystal's structure and ground state.", "Learned potentials relaxed some other structures of this formula and put them higher, and DFT didn't calculate them, so one may still be lower."]}, "run_times": {"this_property": ["r²SCAN+rVV10 finite-difference Γ-point phonons with their ground state (12 atoms, 64 k-points): 19 s on 16 vCPUs (AMD EPYC).", "r²SCAN DFPT permittivity and Born charges with their ground state (12 atoms, 64 k-points, 64-point k-mesh for the density and further k-points of its own for the field's response): 9 s on 16 vCPUs (Intel Xeon).", "Together these used 7.5 vCPU-minutes."]}}